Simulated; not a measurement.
{"formula": "Mn5Ge3", "space_group": "P6_3/mcm", "property": "magnetocrystalline anisotropy and orbital moments", "method": {"name": "r²SCAN with spin–orbit coupling, in the projected form, by second variation, summed by tetrahedra, without the spins' canting", "program": "dft", "known_error": "On 20 ferromagnetic metals in our tests, given their measured structures and orders, it had the measured easy direction for 16 and the anisotropy constant within a factor of two for 10, but another order can reverse its sign. r²SCAN has no unique form for spins that can tilt. On 60 random magnets with small cells, in the DFT code but with smearing, older PAW data and coarser k-meshes, the spin–orbit part in its multicollinear form, which we trust less, differed from the projected form's by a median of 21%, and had the other sign for 6."}, "notes": ["These values belong to the calculated collinear order, which may well not be the real one, and another order would have others.", "The anisotropy is for 0 K, and includes the dipolar energy. We haven't tested the orbital moments against measurements.", "An element's sites are numbered as they come in the structure.", "The remaining notes are on the crystal's structure and ground state.", "r²SCAN can give a metal moments that are too large, or that the real one lacks, and can choose the wrong order.", "r²SCAN's large moments on Mn made several metals' volumes over 5% too large in our tests."], "values": {"anisotropy_constant_MJ_per_m3": -0.18, "anisotropy_energy_meV_per_magnetic_atom": -0.025, "easy_plane_at_right_angles_to": "c", "direction_is_clear_of_the_k_point_error": true, "field_that_turns_it_out_of_the_plane_T": 0.28, "spin_magnetisation_T": 1.6, "orbital_moments_μB": {"spins along c": {"Mn1": 0.018, "Mn2": 0.017}, "spins along a": {"Mn1": 0.016, "Mn2": 0.012}}}, "measured": ["The measured direction of the moments is along c, at 2 K, by magnetometry, on a single crystal (Low et al., arXiv:2504.05252, 2025).", "The measured magnetocrystalline anisotropy constant is 0.4 MJ/m³, at 50 K, from the approach to saturation, on a powder (Tosun et al., Nanomaterials, 2018).", "A measured direction is that of the real order, which may not be the calculated one, and can change with temperature.", "Measured: magnetic anisotropy constant 0.12 MJ/m³ (D8_8, 298 K).", "Measured: magnetic anisotropy constant 0.03 MJ/m³ (hexagonal Mn5Si3 (D8_8) type, 300 K, c-axis easy, torque).", "Measured: saturation magnetisation 1.343 T (bulk material).", "Measured: saturation magnetisation 1.24 T."], "structure": {"cell": {"a": 7.19, "c": 5.002}, "sites": [["Mn", "4d", "1/3", "2/3", 0], ["Mn", "6g", 0.2414, 0, 0.25], ["Ge", "6g", 0.6052, 0, 0.25]], "relaxed_in": "r²SCAN", "starting_structure": "a calculated one from the Materials Project"}, "ground_state": {"method": "r²SCAN", "program": "dft", "energy_above_hull_meV_per_atom": 0, "magnetic_order": "ferromagnetic"}, "notes_on_the_results": {"notes": ["Spin–orbit coupling is added to the collinear state by second variation. In r²SCAN the spin moments within atomic spheres are Mn1 2.76, Mn2 3.46, Ge −0.18 μB.", "The spins lie in the plane at right angles to c. Along c they cost 0.0246 meV per magnetic atom more, so K = −0.176 MJ/m³, to within about 0.011 from the k-points and how they are summed.", "In meV per magnetic atom, the energy along a less that along c is made of −0.042 from spin–orbit coupling in second variation with smearing, −0.001 from removing the smearing and +0.019 from the dipolar fields between the atoms (without a sample's shape). Half the change in each element's spin–orbit energy is Mn −0.013, Ge −0.029. That splits what two elements cause together equally between them, and would add up to the first part if second order were exact.", "Orbital moments are means over a site's atoms, projected on orthogonalised (Löwdin) atomic orbitals, in second variation, and positive where parallel to the atom's spin.", "As a magnet it has no easy axis, and so no magnetic hardness.", "The dipolar part is summed over the spin density of the run without spin–orbit coupling. It leaves out each atom's field on itself, taking an atom to be all the points that lie nearest to it.", "In its projected form, r²SCAN sees the spin density only along the direction that is being tested, so a tilt of the spins away from that direction has no exchange field. Symmetry lets the spins cant when they lie along some of these directions. The projected form leaves out the energy of that canting, which can exceed the whole anisotropy, and reverse its sign.", "The finest k-mesh has 1,728 points. The directions' energies are summed on it by tetrahedra, which have no smearing but converge more slowly with the k-mesh. The density, the spin and orbital moments and the elements' shares have a Gaussian smearing of 0.1 eV. The PAW data and the cutoff, of 528 eV, are the defaults of the DFT code."]}, "run_times": {"this_property": ["r²SCAN single point (16 atoms, 216 k-points, spin-polarised): 31 s on 4 vCPUs (Intel Xeon).", "NumPy and SciPy, dipolar sum over the spin density: 11 s on 4 vCPUs (Intel Xeon).", "r²SCAN single point with force-theorem magnetic anisotropy, continued from the converged state (16 atoms, 216 k-points, 1,728-point k-mesh for the non-self-consistent bands, spin-polarised): 5.0 min on 4 vCPUs (Intel Xeon).", "Together these used 23 vCPU-minutes."]}}